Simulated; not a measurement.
{"formula": "Rb2AgAuBr6", "space_group": "I4/mmm", "property": "orbital make-up of the electronic states", "method": {"name": "r²SCAN+rVV10, with Löwdin's projections of the states", "program": "our DFT code", "known_error": "In our tests on 61 crystals, our DFT code and VASP agreed within 0.05 eV on a centre and 1 point on a share nine times in ten, but another choice of orbitals often changes a share by 10 to 60% of itself, and typically moves a centre by 0.1 eV, or by 0.3 for an early metal's d and 0.7 for a metal's p."}, "notes": ["Our DFT code projects the states on free atoms' orbitals, made orthogonal by Löwdin's method, and our own script averages over energy, so counts and shares are approximate.", "A shell's centre is the mean energy of the middle 80% of its filled states, over all its element's atoms, and its marks are the means around their 10% and 90% points. Its count includes its share of the bonds, so a formally empty shell has one too.", "Energies are from the valence-band top, and states are counted down to −12 eV, or −17 for Rb 4p and Br 4p. A shell may have gaps between its marks, so its centre is a mean and needn't be a level. Weight in a distant band can pull a mark far out, and the centre too.", "The shares of the highest filled and the lowest empty state are means over any states that are degenerate with them. Those within 0.3 eV can differ, since a flatter band nearby can outweigh that state.", "The rest of the states lies in shells that aren't named, such as most elements' outer s, or in no orbital, as between the atoms. Most metals' empty p shells aren't projected on, so their neighbours' counts and shares take in part of that weight.", "These states are calculated without spin–orbit coupling, which would split Au 5d, Br 4p and Rb 4p.", "The remaining notes are on the crystal's structure and ground state.", "r²SCAN+rVV10 puts Cu's and Ag's filled d levels too high, so such a compound's gap is typically 1 to 2 eV too narrow, and can close."], "structure": {"cell": {"a": 7.508, "c": 11.313}, "sites": [["Rb", "4d", 0, 0.5, 0.25], ["Ag", "2a", 0, 0, 0], ["Au", "2b", 0, 0, 0.5], ["Br", "4e", 0, 0, 0.2236], ["Br", "8h", 0.2657, 0.2657, 0]], "relaxed_in": "r²SCAN+rVV10", "starting_structure": "a calculated one from the Alexandria database"}, "values": {"filled_shells": {"Rb 4p": {"electrons_per_atom": 6.0, "centre_eV": -10.36, "lower_mark_eV": -10.4, "upper_mark_eV": -10.3}, "Ag 4d": {"electrons_per_atom": 9.7, "centre_eV": -3.55, "lower_mark_eV": -4.7, "upper_mark_eV": -1.7}, "Au 5d": {"electrons_per_atom": 9.3, "centre_eV": -4.2, "lower_mark_eV": -5.9, "upper_mark_eV": -1.8}, "Br 4p": {"electrons_per_atom": 5.5, "centre_eV": -2.38, "lower_mark_eV": -5.0, "upper_mark_eV": -1.2}}, "shares_within_0.3_eV_of_the_valence_band_top_percent": {"Br 4p": 56, "Ag 4d": 20, "Au 5d": 9, "the rest": 15}, "shares_within_0.3_eV_of_the_conduction_band_bottom_percent": {"Br 4p": 65, "Au 5d": 25, "Ag 4d": 5, "the rest": 5}, "shares_of_the_highest_filled_state_percent": {"Br 4p": 58, "Ag 4d": 22, "Au 5d": 7, "the rest": 13}, "shares_of_the_lowest_empty_state_percent": {"Br 4p": 66, "Au 5d": 29, "the rest": 5}}, "ground_state": {"method": "r²SCAN+rVV10", "program": "our DFT code", "energy_above_hull_meV_per_atom": 0, "magnetic_order": "none"}, "notes_on_the_results": {"notes": ["The highest energy at which Rb 4p holds most of the states is −10.29 eV, and the next band begins 3.90 eV above that."]}, "run_times": {"this_property": ["Our DFT code, r²SCAN+rVV10 single point with density of states (10 atoms, 5×5×5 k-mesh, 10×10×10 k-mesh for the density of states): 11 s on 16 vCPUs (AMD EPYC)."]}}